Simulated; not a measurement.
{"formula": "CdSiN2", "space_group": "I-42d", "property": "orbital make-up of the electronic states", "method": {"name": "r²SCAN, with Löwdin's projections of the states", "program": "our DFT code", "known_error": "In our tests on 61 crystals, our DFT code and VASP agreed within 0.05 eV on a centre and 1 point on a share nine times in ten, but another choice of orbitals often changes a share by 10 to 60% of itself, and typically moves a centre by 0.1 eV, or by 0.3 for an early metal's d and 0.7 for a metal's p."}, "notes": ["Our DFT code projects the states on free atoms' orbitals, made orthogonal by Löwdin's method, and our own script averages over energy, so counts and shares are approximate.", "A shell's centre is the mean energy of the middle 80% of its filled states, over all its element's atoms, and its marks are the means around their 10% and 90% points. Its count includes its share of the bonds, so a formally empty shell has one too.", "What a shell has below the lowest energy that is counted, as in the 2s bands of N, O and F, is left out, so its count can be short.", "In our tests against measurement (in arXiv:1505.05245 and arXiv:2007.11150), r²SCAN put the d states of Zn and Cd 1.6 to 3.2 eV too high.", "Energies are from the valence-band top, and states are counted down to −12 eV, or −17 for Cd 4d. A shell may have gaps between its marks, so its centre is a mean and needn't be a level. Weight in a distant band can pull a mark far out, and the centre too.", "The shares of the highest filled and the lowest empty state are means over any states that are degenerate with them. Those within 0.3 eV can differ, since a flatter band nearby can outweigh that state.", "The remaining notes are on the crystal's structure and ground state.", "The gap in r²SCAN is typically 20 to 30% too narrow, by our tests."], "caution": "Some of these results are doubtful; see the notes after them.", "structure": {"cell": {"a": 4.801, "c": 8.165}, "sites": [["Cd", "4a", 0, 0, 0], ["Si", "4b", 0, 0, 0.5], ["N", "8d", 0.3429, 0.25, 0.125]], "relaxed_in": "r²SCAN", "starting_structure": "a calculated one from the Alexandria database"}, "values": {"filled_shells": {"Cd 4d": {"electrons_per_atom": 10.0, "centre_eV": -7.39, "lower_mark_eV": -8.0, "upper_mark_eV": -6.0}, "Si 3p": {"electrons_per_atom": 1.2, "centre_eV": -4.76, "lower_mark_eV": -7.6, "upper_mark_eV": -2.0}, "N 2p": {"electrons_per_atom": 4.6, "centre_eV": -2.89, "lower_mark_eV": -7.1, "upper_mark_eV": -0.4}}, "shares_within_0.3_eV_of_the_valence_band_top_percent": {"N 2p": 88, "Cd 4d": 6, "Si 3p": 1, "the rest": 5}, "shares_within_0.3_eV_of_the_conduction_band_bottom_percent": {"N 2p": 17, "the rest": 82}, "shares_of_the_highest_filled_state_percent": {"N 2p": 90, "Cd 4d": 6, "Si 3p": 1, "the rest": 4}, "shares_of_the_lowest_empty_state_percent": {"N 2p": 13, "the rest": 87}}, "ground_state": {"method": "r²SCAN", "program": "our DFT code", "energy_above_hull_meV_per_atom": 23, "magnetic_order": "none"}, "notes_on_the_results": {"notes": ["The rest of the states lies in shells that aren't named, such as most elements' outer s, or in no orbital, as between the atoms. At the conduction-band bottom it is so large that the named shells are a poor description. Most metals' empty p shells aren't projected on, so their neighbours' counts and shares take in part of that weight.", "The remaining notes are on the crystal's structure and ground state.", "Another structure of this formula, one from the Materials Project in space group Pna2_1, lies 6 meV per atom below the crystal."]}, "run_times": {"this_property": ["Our DFT code, r²SCAN single point with density of states (8 atoms, 6×6×6 k-mesh, 14×14×14 k-mesh for the density of states): 11 s on 16 vCPUs (AMD EPYC)."]}}